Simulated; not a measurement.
{"formula": "ZrCo2SiB", "space_group": "I4mm", "property": "relaxed structure and formation energy", "method": {"name": "r²SCAN", "program": "dft", "known_error": "On alloys and other crystals with few anions or none in our tests, it missed measured formation enthalpies by 0.05 eV per atom and volumes by 1.5% on average. Its competing phases and elements may have used any of our builds. Put on one zero, their energies agreed within 0.13 meV per atom in nine of ten, but about one magnetic run in fifty ended in another state."}, "notes": ["A learned potential took the relaxation's first steps, and DFT finished it. No distortion of lower symmetry was looked for, except any that an order of spins or orbitals brings, so the crystal may be unstable against one.", "The hull is built from a list of measured and predicted phases of these elements, in the same method. Most of those were relaxed by a learned potential and then loosely by DFT, which in a few left the potential's cell as it was.", "In our tests the cohesive energies of 22 transition metals missed by 0.4 eV per atom on average, and a compound carries its elements' errors in proportion.", "The states at the Fermi level are averaged over about 0.1 eV.", "Our list of phases has no other structure of this formula, so none was compared.", "r²SCAN puts the magnetic metals Cr, Fe and Co too low in energy beside many of their compounds, so one that has been made can seem unstable, most of all where that element is among its competing phases. In our tests, the formation energies of CoSb, Co₂P, Zr₂Co, HfCo₂, FeGe, FeSi and Cr₃Si lay about 0.1 to 0.2 eV per atom above measured ones, but those of Pt's alloys with Cr or Fe (CrPt₃, FePt, FePt₃ and Fe₃Pt) lay about as far below."], "values": {"formation_energy_eV_per_atom": -0.645, "energy_above_hull_meV_per_atom": 47, "cohesive_energy_eV_per_atom": 5.85, "band_gap_eV": 0.0, "states_at_fermi_level_per_eV_per_atom": 0.49, "unenhanced_sommerfeld_coefficient_mJ_per_K2_per_mol_of_atoms": 1.16, "density_g_per_cm3": 7.04, "volume_Å3_per_atom": 11.7, "magnetic_order": "none", "dimensions_of_bonding": 3, "is_polar": true, "nearest_neighbours_Å": {"Co–B": 2.07, "Si–B": 2.18, "Zr–Co": 2.76}, "neighbours": {"Zr": "8 Co (4 at 2.76 and 4 at 3.02 Å), 4 B at 2.76 Å, 4 Si at 2.78 Å and 4 Zr at 3.60 Å [1 more B at 3.45 Å]", "Co": "2 B at 2.07 Å, 2 Si at 2.22 Å, 4 Co at 2.55 Å and 4 Zr (2 at 2.76 and 2 at 3.02 Å)", "Si": "1 B at 2.18 Å, 4 Co at 2.22 Å and 4 Zr at 2.78 Å", "B": "4 Co at 2.07 Å, 1 Si at 2.18 Å and 4 Zr at 2.76 Å"}, "shortest_distances_of_other_pairs_Å": {"Si–Si": 3.6}, "lowest_mixture_of_other_formulas": [{"formula": "Zr6Co16Si7", "space_group": "Fm-3m", "share_of_atoms": 0.341, "formation_energy_eV_per_atom": -0.599, "structure_is_from": "the Materials Project"}, {"formula": "ZrCo6Si4", "space_group": "P-6m2", "share_of_atoms": 0.324, "formation_energy_eV_per_atom": -0.523, "structure_is_by_analogy": true}, {"formula": "ZrB2", "space_group": "P6/mmm", "share_of_atoms": 0.3, "formation_energy_eV_per_atom": -1.063, "structure_is_from": "the Materials Project"}, {"formula": "Co", "share_of_atoms": 0.035}], "energy_above_that_mixture_meV_per_atom": 47}, "structure": {"cell": {"a": 3.603, "c": 9.01}, "sites": [["Zr", "2a", 0, 0, 0], ["Co", "4b", 0, 0.5, 0.2314], ["Si", "2a", 0, 0, 0.3759], ["B", "2a", 0, 0, 0.6174]], "relaxed_in": "r²SCAN", "before_relaxation": {"source": "a calculated one from the Open Quantum Materials Database", "space_group": "I4mm", "cell": {"a": 3.625, "c": 9.073}, "sites": [["Zr", "2a", 0, 0, 0], ["Co", "4b", 0, 0.5, 0.2319], ["Si", "2a", 0, 0, 0.3785], ["B", "2a", 0, 0, 0.6175]]}}, "notes_on_the_results": {"notes": ["The formation energy is relative to ω-Zr (lower in r²SCAN than its usual form), ferromagnetic fcc Co (lower in r²SCAN than its usual form), diamond Si and α-rhombohedral B.", "No lower state came from starting with parallel or opposed spins."]}, "run_times": {"relaxation_and_ground_state": ["The learned potential PET-OMat, first guess at the structure, which DFT may not use (5 atoms): 11 s on 4 vCPUs (AMD EPYC).", "r²SCAN single point, 11 runs: from 6 s (5 atoms, 147 k-points, spin-polarised) to 49 s (10 atoms, 288 k-points, spin-polarised, light settings) on 4 vCPUs, summing to 3.5 min.", "r²SCAN relaxation (5 atoms, 600 k-points, 7 steps): 16 s on 4 vCPUs (AMD EPYC).", "r²SCAN single point with band energies (5 atoms, 864 k-points, bands at 336 k-points): 14 s on 4 vCPUs (AMD EPYC).", "Together these used 17 vCPU-minutes."]}}